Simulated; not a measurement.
{"formula": "IrN2", "space_group": "P2_1/c", "property": "band gap's change with temperature", "method": {"name": "the non-adiabatic theory of Allen, Heine and Cardona, with r²SCAN's electrons and harmonic phonons from displaced atoms in a supercell, and a learned potential's thermal expansion", "program": "VASP 6.6.1, with our DFT code for the Born charges, the electronic permittivity and the expansion's effect on the gap; UPET 0.3.1 for the learned potentials; phonopy 4.13.0 to test the phonons; and our own scripts for the force constants, the longest polar waves, Fröhlich's estimate and the expansion", "known_error": "In our tests on tetrahedral group IV, III–V and II–VI semiconductors, 12 slopes near 300 K were typically 12% off measurement, mostly too gentle, and 15 zero-point shifts 40% off (most against the values in Miglio et al., arXiv:2011.12765), mostly too large in size, but other crystals may err far more: in LiH the method missed nearly all of the gap's measured fall from 0 to 300 K."}, "notes": ["Each shift, and each change of the cell, is from the static crystal, whose atoms are at rest. A band edge's shift is positive upward in energy. The edges' wave vectors are the ground state's, and a real or warm crystal may order its valleys otherwise. Excitons, spin–orbit coupling and the phonons' anharmonicity are left out.", "The thermal expansion is by the quasi-harmonic approximation to first order, in the learned potential PET-OMAD, on a structure that the potential relaxed and DFT didn't. Its strains are put on the cell that is given, and DFT gives their effect on the gap.", "Such potentials' expansions are typically 10 to 20% off measurement, and sometimes far more, and they often err on which axis expands more.", "The phonons were calculated in one supercell, of 96 atoms and with one wave vector for its electrons, and interpolated to a mesh of 16×16×16, with a correction for longer polar waves.", "With Ir, spin–orbit coupling can change an edge and its shift.", "Fröhlich's binding, αħω, is what the field of the polar phonons alone would give a carrier at its band edge, and is only for comparison. Its mass is the square of the mean of √m over directions and over the edge's bands, a polar phonon's energy from the edge.", "A band edge's k is in the reciprocal vectors of the cell that is given.", "The gap at 300 K is the ground state's gap without spin–orbit coupling plus the shift, so it has that gap's error."], "caution": "Some of these results are doubtful; see the notes after them.", "structure": {"cell": {"a": 4.837, "b": 4.899, "c": 4.877, "beta": 108.02}, "sites": [["Ir", "4e", 0.2327, 0.0004, 0.2203], ["N", "4e", 0.185, 0.0977, 0.7999], ["N", "4e", 0.3249, 0.5869, 0.1585]], "relaxed_in": "r²SCAN", "starting_structure": "a calculated one from the Open Quantum Materials Database"}, "values": {"slope_at_300_K_meV_per_K": -0.22, "zero_point_shift_meV": -97, "shift_at_300_K_meV": -134, "change_from_0_to_300_K_meV": -37, "band_gap_at_300_K_in_r²SCAN_eV": 0.37, "by_vibrations_at_a_fixed_lattice": {"slope_at_300_K_meV_per_K": -0.2, "zero_point_shift_meV": -87, "shift_at_300_K_meV": -121}, "by_thermal_expansion": {"slope_at_300_K_meV_per_K": -0.02, "zero_point_shift_meV": -10, "shift_at_300_K_meV": -14}, "valence_edge_at_a_fixed_lattice": {"at": "the zone-boundary point k = (0, 0.5, 0.5)", "slope_at_300_K_meV_per_K": 0.08, "zero_point_shift_meV": 64, "shift_at_300_K_meV": 75}, "conduction_edge_at_a_fixed_lattice": {"at": "a point near k = (0.07, 0.04, −0.27)", "slope_at_300_K_meV_per_K": -0.11, "zero_point_shift_meV": -23, "shift_at_300_K_meV": -46}, "frohlich_coupling": {"hole": 0.027, "electron": 0.057}, "frohlich_binding_meV": {"hole": 2, "electron": 4}, "frohlich_mass_m_e": {"hole": 0.48, "electron": 2.0}, "mean_electronic_permittivity": 16.4, "mean_static_permittivity": 17.2, "mean_polar_phonon_meV": 76, "mean_phonon_meV": 66, "rms_displacement_along_one_axis_pm": {"N": {"0 K": 4.4, "300 K": 5.1}, "Ir": {"0 K": 2.1, "300 K": 3.6}}, "volume_change_in_a_learned_potential_percent": {"0 K": 0.77, "300 K": 0.96}, "axes_change_at_300_K_in_a_learned_potential_percent": {"a": 0.51, "b": 0.18, "c": 0.37}}, "ground_state": {"method": "r²SCAN", "program": "our DFT code", "energy_above_hull_meV_per_atom": 323, "band_gap_eV": 0.5, "band_gap_with_spin_orbit_eV": 0.46, "magnetic_order": "none"}, "notes_on_the_results": {"notes": ["A second learned potential, PET-MAD, gives its own expansion, likewise of a structure that it relaxed, which moves the gap by −26 meV at 0 K and −35 meV at 300 K, with a slope of −0.057 meV/K.", "Halving that mesh moves the shifts at 0 and 300 K by 1 and 0 meV, and the slope by 0.00 meV/K.", "The conduction edge's shift was taken 0.10 Å⁻¹ from it, at the nearest point that the sums' meshes hold, which makes it less sure.", "In VASP's runs for the vibrations, the gap between the wave vectors of the ground state's edges is 0.44 eV before any shift.", "The remaining notes are on the crystal's structure and ground state.", "Learned potentials relaxed some other structures of this formula and put them higher, and DFT didn't calculate them, so one may still be lower.", "At its size, the gap in r²SCAN is typically 20 to 40% too narrow, by our tests, and can be under half the real one."]}, "run_times": {"this_property": ["Our DFT code, r²SCAN single point, 8 runs (12 atoms): from 9 s (192 k-points) to 25 s (352 k-points) on 4 vCPUs, summing to 2.3 min.", "Our DFT code, r²SCAN DFPT permittivity and Born charges with their ground state (12 atoms, 192 k-points, further k-points of its own for the field's response): 26 s on 16 vCPUs (AMD EPYC).", "The learned potential PET-OMAD, relaxation, and quasi-harmonic phonons in supercells (12-atom unit cell): 3.2 min on 4 vCPUs (AMD EPYC).", "Our DFT code, r²SCAN single point with band energies, 7 runs (12 atoms, 192 k-points, bands at 91 k-points): 13 to 24 s each on 4 vCPUs, summing to 2.1 min.", "The learned potential PET-MAD, relaxation, and quasi-harmonic phonons in supercells (12-atom unit cell): 2.8 min on 4 vCPUs (AMD EPYC).", "Our DFT code, r²SCAN single point with band energies, 4 runs (12 atoms, 192 k-points): from 10 s (bands at 1 k-point) to 12 s (bands at 30 k-points) on 4 vCPUs (AMD EPYC), summing to 44 s."]}}